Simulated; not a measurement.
{"formula": "PtCu5Au4", "space_group": "P4/mmm", "property": "Bader charges", "method": {"name": "r²SCAN, with Bader's analysis of the density", "program": "our DFT code", "known_error": "In our tests on over 100 crystals, our DFT code's and VASP's mean charges of an element differed by 0.01 e in the median, and by about 0.3 e at most, in perchlorates, where our DFT code's match a calculation with all the electrons."}, "notes": ["A Bader charge is not an oxidation state: in a salt it's usually smaller, and in an alloy it also counts how the atoms share the space.", "Our own script averages the atoms' charges, and gives any maximum of the density on a bond between two like atoms of a non-metal or metalloid to those atoms.", "Electrons between the atoms, as in an electride, count as an atom's unless the density has a maximum there.", "The values leave out spin–orbit coupling."], "structure": {"cell": {"a": 2.835, "c": 17.772}, "sites": [["Pt", "1a", 0, 0, 0], ["Cu", "1d", 0.5, 0.5, 0.5], ["Cu", "2h", 0.5, 0.5, 0.0944], ["Cu", "2h", 0.5, 0.5, 0.297], ["Au", "2g", 0, 0, 0.1958], ["Au", "2g", 0, 0, 0.3986]], "relaxed_in": "r²SCAN", "starting_structure": "a calculated one from the Alexandria database"}, "values": {"mean_charges_e": {"Pt": -0.46, "Cu": 0.37, "Au": -0.34}, "mean_basin_volumes_Å3": {"Pt": 17.3, "Cu": 10.8, "Au": 17.9}}, "ground_state": {"method": "r²SCAN", "program": "our DFT code", "energy_above_hull_meV_per_atom": 6, "magnetic_order": "none"}, "run_times": {"this_property": ["Our DFT code, r²SCAN single point with Bader charges (10 atoms, 576 k-points): 38 s on 4 vCPUs (AMD EPYC)."]}}